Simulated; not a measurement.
{"formula": "NiV2O4(SeO3)2", "space_group": "P-1", "property": "electric field gradients and quadrupole couplings", "method": {"name": "r²SCAN+U (U = 2.4 eV on Ni and 1 eV on V)", "program": "our DFT code", "known_error": "In our tests on 74 crystals, none a known magnet or with a U, 83 quadrupole couplings lay typically 10% from the measured ones, but small ones can be far off, and in four salts with nearly degenerate d orbitals Fe's Mössbauer splittings were mostly 1.6 to 3 times too large."}, "notes": ["The gradients are for atoms at rest. Vzz is the tensor's principal value of largest size. A coupling is the size of eQVzz/h, for the isotope's tabulated quadrupole moment Q (Stone, IAEA, INDC(NDS)-0833, 2021). A site's number counts its element's sites in the structure's order.", "The gradient at Ni is less sure than the known error says. In our repeats of gradients over 0.3 × 10²¹ V/m² that passed our other checks, our DFT code's and VASP's sizes differed by over a quarter at 17 of 48 sites of Ni and 12 of 44 of Ir, against 4% of all others.", "The gradients are those of the magnetic state, whose order, uneven filling of the orbitals or slight distortion can give a site a gradient or an asymmetry that the structure's symmetry forbids. Where it makes a site's atoms differ, the largest is given. An NQR line leaves out the hyperfine field of that order, which would split it.", "The remaining notes are on the crystal's structure and ground state.", "In our tests on oxides of divalent Mn or Ni, the gap in r²SCAN with a U was mostly too narrow, by up to 1.8 eV.", "r²SCAN+U can choose the wrong magnetic order, or give one to a crystal that really has none."], "caution": "Some of these results are doubtful; see the notes after them.", "structure": {"cell": {"a": 4.874, "b": 6.298, "c": 6.561, "alpha": 80.39, "beta": 68.73, "gamma": 73.39}, "sites": [["Ni", "1a", 0, 0, 0], ["V", "2i", 0.2878, 0.1129, 0.3653], ["Se", "2i", 0.4057, 0.6208, 0.2468], ["O", "2i", 0.169, 0.8191, 0.4408], ["O", "2i", 0.2208, 0.1429, 0.135], ["O", "2i", 0.2177, 0.6774, 0.0697], ["O", "2i", 0.2942, 0.3933, 0.4084], ["O", "2i", 0.3357, 0.0163, 0.702]], "relaxed_in": "r²SCAN+U (U = 2.4 eV on Ni and 1 eV on V)", "starting_structure": "a calculated one from the Open Quantum Materials Database"}, "values": {"sites": {"Ni": {"Vzz_1e21_V_per_m2": 2.13, "asymmetry": 0.06, "isotope": "61Ni", "quadrupole_coupling_size_MHz": 8.33, "highest_NQR_line_MHz": 4.17}, "V": {"Vzz_1e21_V_per_m2": 4.82, "asymmetry": 0.82, "Vzz_axis": "at 65° to its shortest bond (to O)", "isotope": "51V", "quadrupole_coupling_size_MHz": 6.06, "highest_NQR_line_MHz": 1.21}, "Se": {"Vzz_1e21_V_per_m2": -38.1, "asymmetry": 0.24}, "O1": {"Vzz_1e21_V_per_m2": 13.1, "asymmetry": 0.69, "isotope": "17O", "quadrupole_coupling_size_MHz": 8.09, "highest_NQR_line_MHz": 2.25}, "O2": {"Vzz_1e21_V_per_m2": -2.33, "asymmetry": 0.81, "isotope": "17O", "quadrupole_coupling_size_MHz": 1.44, "highest_NQR_line_MHz": 0.394}, "O3": {"Vzz_1e21_V_per_m2": 13.7, "asymmetry": 0.44, "isotope": "17O", "quadrupole_coupling_size_MHz": 8.51, "highest_NQR_line_MHz": 2.46}, "O4": {"Vzz_1e21_V_per_m2": 13.9, "asymmetry": 0.28, "isotope": "17O", "quadrupole_coupling_size_MHz": 8.59, "highest_NQR_line_MHz": 2.54}, "O5": {"Vzz_1e21_V_per_m2": 2.72, "asymmetry": 0.24, "isotope": "17O", "quadrupole_coupling_size_MHz": 1.68, "highest_NQR_line_MHz": 0.5}}}, "ground_state": {"method": "r²SCAN+U", "program": "our DFT code", "energy_above_hull_meV_per_atom": 0, "magnetic_order": "antiferromagnetic"}, "notes_on_the_results": {"notes": ["By Löwdin's projections, V's d orbitals hold 3.18 electrons, and dxy + dx²−y² − (dxz + dyz)/2 − dz² is +0.15, with z along the axis of Vzz. These counts move charge from anions to cations, so they compare only between sites with like neighbours, and to about 0.03 electron. A positive imbalance makes Vzz more positive, but uneven p orbitals, which aren't counted, often outweigh it.", "Where the asymmetry is near 1, Vzz's sign and axis say little."]}, "run_times": {"this_property": ["Our DFT code, r²SCAN+U single point with electric field gradients (30 atoms, 120 k-points, spin-polarised): 60 s on 16 vCPUs (AMD EPYC).", "Our DFT code, r²SCAN+U single point (30 atoms, 120 k-points, spin-polarised): 84 s on 16 vCPUs (AMD EPYC).", "Together these used 38 vCPU-minutes."]}}